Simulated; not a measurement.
{"formula": "NaH3Se2O6", "space_group": "P2_1/c", "property": "relaxed structure and ground state", "method": {"name": "r²SCAN+D3", "program": "dft", "in_general": "The crystal is relaxed with density functional theory in a plane-wave PAW code, using r²SCAN+D3, with spin. That is r²SCAN, a meta-GGA functional, with the D3(BJ) correction for dispersion forces. DFT starts from a learned potential's guess (PET-MAD or PET-OMat) where that lies near the starting structure, and from the starting structure too where the guess goes far. A few collinear magnetic orders are tried wherever a moment survives, and the relaxation keeps the starting symmetry unless such an order lowers it. All this is at 0 K, for perfectly ordered crystals, without zero-point energy, spin–orbit coupling or a Hubbard U. D3 adds an attraction between pairs of atoms, whose strength goes by their elements and their numbers of neighbours. It is used with Becke–Johnson damping and without its three-body term. D4 has one, but its pair terms differ too, since they depend on charges and have other fitted numbers. In the binding between layers, chains or molecules, that difference outweighed the triples in about half of 38 crystals that we compared. For some elements the pairs' strength can change abruptly with the number of neighbours, which put steps of up to 75 meV per atom in the energies of their measured crystals as we scaled the cells. Such steps turned up with Cr, Mn, Fe, Co, Ni, Ge, Mo, Tc, Ru, Pd, In, Sn, W, Re, Tl and Pb, though seldom with some of them.", "caveats": ["In the real crystal, each H lies in one of two places at random. Here a third of them lie midway between those places, and the rest in one of them."]}, "values": {"volume_Å3_per_atom": 11.54, "density_g_per_cm3": 3.36, "formation_energy_eV_per_atom": -1.104, "band_gap_eV": 4.73, "least_direct_gap_eV": 4.9, "magnetic_order": "none"}, "structure": {"cell": {"a": 5.771, "b": 4.735, "c": 11.547, "beta": 118.57}, "sites": [["Na", "2a", 0, 0, 0], ["H", "2b", 0.5, 0, 0], ["H", "4e", 0.276, 0.0409, 0.6662], ["Se", "4e", 0.3254, 0.6119, 0.8314], ["O", "4e", 0.1396, 0.7077, 0.1936], ["O", "4e", 0.3323, 0.6807, 0.4544], ["O", "4e", 0.3539, 0.211, 0.6427]], "relaxed_in": "r²SCAN+D3", "starting_structure": "a calculated one from the Materials Cloud three-dimensional crystals database, as copied in the data set Massive Atomic Diversity", "before_relaxation": {"space_group": "P2_1/c", "cell": {"a": 5.742, "b": 4.739, "c": 11.572, "beta": 118.09}, "sites": [["Na", "2a", 0, 0, 0], ["H", "2b", 0.5, 0, 0], ["H", "4e", 0.2693, 0.029, 0.672], ["Se", "4e", 0.331, 0.6072, 0.8315], ["O", "4e", 0.1386, 0.7033, 0.1956], ["O", "4e", 0.3416, 0.6914, 0.4582], ["O", "4e", 0.3522, 0.2077, 0.6484]]}}, "notes_on_the_results": {"notes": ["Relaxed NaH₃Se₂O₆: space group P2_1/c, 24 atoms in the primitive cell, 11.54 Å³ per atom, 3.36 g/cm³", "Neighbours: Na has 6 O (2 at 2.35, 2 at 2.38 and 2 at 2.42 Å) [NaO₆ octahedron, angles 81 to 99°]. H1 has 2 O at 1.21 Å (180° apart). H2 has 1 O at 1.02 Å, and faces 1 O at 1.53 Å (O–H···O 176°). Se has 3 O (1 at 1.67, 1 at 1.71 and 1 at 1.79 Å) [SeO₃ trigonal pyramid]. O1 has 1 H at 1.53 Å on another atom, 1 Se at 1.67 Å and 1 Na at 2.42 Å. O2 has 1 H at 1.21 Å, 1 Se at 1.71 Å and 1 Na at 2.38 Å. O3 has 1 H at 1.02 Å, 1 Se at 1.79 Å and 1 Na at 2.35 Å.", "Formation energy: −1.104 eV per atom, from bcc Na (space group Im-3m), H₂ molecules, trigonal Se (space group P3_121) and O₂ molecules.", "Magnetism: no moments survive from a start with parallel spins.", "Band gap (r²SCAN+D3): 4.73 eV, indirect, from the zone-boundary point k = (0, 0.5, 0.5) to a point near k = (0.5, 0.18, 0). The least direct gap is 4.90 eV, at a point near k = (0.5, 0.22, 0). Here k is in the reciprocal axes of the conventional cell."]}, "run_times": {"this_calculation": ["The learned potential PET-MAD, first guess at the structure, which DFT may not use (24 atoms): 14 s on 4 vCPUs (AMD EPYC).", "r²SCAN+D3 single point (24 atoms, 36 k-points, spin-polarised): 15 s on 4 vCPUs (AMD EPYC).", "r²SCAN+D3 single point (24 atoms, 144 k-points): 7 s on 16 vCPUs (AMD EPYC).", "r²SCAN+D3 relaxation (24 atoms, 36 k-points, 10 steps): 12 s on 16 vCPUs (Intel Xeon).", "r²SCAN+D3 single point with band energies, 2 runs (24 atoms, 36 k-points): 9 s (bands at 38 k-points) and 22 s (bands at 94 k-points) on 16 vCPUs (Intel Xeon).", "r²SCAN+D3 single point with band energies (24 atoms, 36 k-points, bands at 9 k-points): 8 s on 4 vCPUs (AMD EPYC).", "s-dftd3, D3 dispersion energies at several volumes (24 atoms): 2 s on 4 vCPUs (AMD EPYC).", "Together these used 16 vCPU-minutes."]}}